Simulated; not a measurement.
{"formula": "Cs2KRhF6", "space_group": "Fm-3m", "property": "effective masses", "method": {"name": "r²SCAN without spin–orbit coupling or phonons, as the bare bands' conductivity masses, averaged over each edge's carriers at 300 K", "program": "The DFT code and BoltzTraP2 26.3.1"}, "notes": ["The distance to the next band is the least at one k-point, among the states within 0.1 eV of the edge.", "Spin–orbit coupling splits a degenerate valence top, and in our tests on nine cubic crystals made the holes' density-of-states mass 1.8 times lighter.", "The remaining notes are on the crystal's structure and ground state.", "In our tests on compounds of Rh, Ir, Pd, Pt or Au with oxygen or a halogen, the gap in r²SCAN was typically 30 to 50% narrower than HSE06's, which may itself be too wide."], "caution": "Some of these results are doubtful; see the notes after them.", "structure": {"cell": {"a": 9.062}, "sites": [["Cs", "8c", 0.25, 0.25, 0.25], ["K", "4a", 0, 0, 0], ["Rh", "4b", 0.5, 0.5, 0.5], ["F", "24e", 0.2804, 0, 0]], "relaxed_in": "r²SCAN", "starting_structure": "a calculated one from the Materials Project"}, "values": {"electron_mass_mₑ": 3.7, "electron_density_of_states_mass_mₑ": 7.1, "effective_density_of_conduction_states_at_300_K_per_cm3": 4.8e+20, "conduction_bottom_at": "X", "distance_to_the_next_conduction_band_eV": 0.05, "hole_mass_mₑ": 38, "hole_density_of_states_mass_mₑ": 50, "effective_density_of_valence_states_at_300_K_per_cm3": 8.9e+21, "valence_top_at": "X", "distance_to_the_next_valence_band_eV": 0.0}, "ground_state": {"method": "r²SCAN", "program": "dft", "energy_above_hull_meV_per_atom": 0, "magnetic_order": "none"}, "notes_on_the_results": {"notes": ["Two bands meet at the valence top."], "on_the_method": {"known_error": "We have no test on bands as narrow as its electrons' and holes', whose masses depend strongly on the functional, and whose real carriers often hop as small polarons."}}, "run_times": {"this_property": ["r²SCAN single point with band energies, 4 runs (10 atoms, 4×4×4 k-mesh): from 5 s (bands at 1 k-point) to 13 s (bands at 93 k-points) on 4 vCPUs (AMD EPYC), summing to 33 s.", "r²SCAN single point with band energies, 2 runs (10 atoms, 4×4×4 k-mesh, bands at 320 k-points): 9 to 11 s each on 16 vCPUs (AMD EPYC).", "BoltzTraP2, band interpolation and Boltzmann transport (10 atoms, 5 bands, 116 irreducible k-points): 7 s on 4 vCPUs (AMD EPYC).", "Together these used 8.0 vCPU-minutes."]}}